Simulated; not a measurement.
{"formula": "Ag2AlSbTe4", "space_group": "I-4", "property": "large polarons", "method": {"name": "r²SCAN+rVV10, by Fröhlich's model and Feynman's solution of it, from the band masses, the Born charges and the vibrations at Γ, with the response to a field in r²SCAN", "program": "dft", "known_error": "In our tests on six simple semiconductors and halides, the electrons' coupling lay within 20% of the value that follows from measurements in five (listed by Devreese, arXiv:cond-mat/0004497) and was half of it in CuCl (whose measured phonon we took from memory), and holes, edges of d or f bands and compounds of Pb, Bi or Po weren't tested."}, "notes": ["Spin–orbit coupling is left out. Where an edge is made of the levels of Sb or Te, other than s levels, it can change that carrier's mass severalfold, and the other values change with the mass.", "Masses are in electron masses, at the polar phonons' energy from each band edge, and α is the Fröhlich coupling. The model leaves out short-range forces, which can trap a carrier whatever its α.", "Here k is in the reciprocal vectors of the cell that is given.", "The remaining notes are on the crystal's structure and ground state.", "r²SCAN+rVV10 puts Cu's and Ag's filled d levels too high, so such a compound's gap is typically 0.6 to 1.1 eV too narrow, and can close.", "With spin–orbit coupling a gap in r²SCAN+rVV10 is usually too narrow, so it needn't be nearer the real one than the gap without."], "caution": "Some of these results are doubtful; see the notes after them.", "values": {"electron_frohlich_coupling": null, "electron_polaron_binding_meV": null, "electron_polaron_mass_m_e": null, "hole_frohlich_coupling": null, "hole_polaron_binding_meV": null, "hole_polaron_mass_m_e": null, "mean_longitudinal_polar_phonon_meV": null}, "structure": {"cell": {"a": 6.465, "c": 12.782}, "sites": [["Ag", "2a", 0, 0, 0], ["Ag", "2c", 0, 0.5, 0.25], ["Al", "2b", 0, 0, 0.5], ["Sb", "2d", 0, 0.5, 0.75], ["Te", "8g", 0.2242, 0.2533, 0.3861]], "relaxed_in": "r²SCAN+rVV10", "starting_structure": "a calculated one from the Alexandria database"}, "ground_state": {"method": "r²SCAN+rVV10", "program": "dft", "energy_above_hull_meV_per_atom": 121, "magnetic_order": "none"}, "notes_on_the_results": {"notes": ["A polar vibration is so soft that the coupling depends on small errors in the forces. The lowest polar one lies at 16 cm⁻¹, and its kinetic energy is 48% Te and 44% Ag. Adding (2.5 meV)² to the square of each vibration's energy changes the coupling by more than our limit of 8%.", "ε∞ is 10.93 and ε₀ is 20.9, and 1/ε∞ − 1/ε₀, as a mean over directions, is 0.0428. The longitudinal polar modes that screen most lie between 2 and 37 meV. One mean stands for them only roughly. Of all this, only ε∞ counts as a value.", "Electrons, at a point near k = (0, 0, 0.44): the conductivity mass is 0.51, and α uses ⟨√m⟩² = 0.52. Summed over the polar modes, α is 1.51, and with a mean phonon of 7 meV the length √(ħ/2mω) is 31.6 Å. The polaron is bound by 11.2 meV, and its mass is 0.69. None of these numbers for the electrons counts as a value, since they rest on that soft vibration, and since in r²SCAN+rVV10 another valley at a point near k = (0.01, 0.11, 1), or a flat stretch of the band, lies within 0.05 eV of their edge, and the model leaves that out.", "Holes, at a point near k = (0.09, 0.32, 0): the conductivity mass is 0.43, and α uses ⟨√m⟩² = 0.44. Summed over the polar modes, α is 1.42, and with a mean phonon of 7 meV the length √(ħ/2mω) is 34.9 Å. The polaron is bound by 10.3 meV, and its mass is 0.56. None of these numbers for the holes counts as a value, since they rest on that soft vibration.", "The lowest vibration at Γ, at 16 cm⁻¹, is too near zero to tell whether the crystal would distort.", "In this method a strain lowers the structure's energy, so it is mechanically unstable, and these values are for it undistorted.", "With so narrow a calculated gap, ε∞ and a light band's mass can be far off, and the polarons' values with them."]}, "run_times": {"this_property": ["r²SCAN+rVV10 finite-difference Γ-point phonons with their ground state, 2 runs (8 atoms): 2.4 min (5×5×5 k-mesh) and 6.8 min (432 k-points) on 16 vCPUs (Intel Xeon).", "r²SCAN DFPT permittivity and Born charges with their ground state (8 atoms, 5×5×5 k-mesh, further k-points of its own for the field's response): 34 s on 16 vCPUs (AMD EPYC).", "r²SCAN+rVV10 single point with band energies, 2 runs (8 atoms, 5×5×5 k-mesh): 17 s (bands at 99 k-points) and 19 s (bands at 197 k-points) on 16 vCPUs (Intel Xeon).", "r²SCAN+rVV10 single point with band energies, 3 runs (8 atoms, 5×5×5 k-mesh): from 19 s (bands at 1 k-point) to 28 s (bands at 15 k-points) on 4 vCPUs (Intel Xeon), summing to 67 s.", "Together these used 2.9 vCPU-hours."]}}